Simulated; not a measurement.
{"formula": "Bi4GeTe7", "space_group": "P-3m1", "property": "relaxed structure and ground state", "method": {"name": "r²SCAN", "program": "dft", "spin_orbit_shift_from": {"band gap": "r²SCAN+SOC", "formation energy": "r²SCAN+SOC"}, "in_general": "The crystal is relaxed with density functional theory in a plane-wave PAW code, using r²SCAN, a meta-GGA functional, with spin. DFT starts from a learned potential's guess (PET-MAD or PET-OMat) where that lies near the starting structure, and from the starting structure too where the guess goes far. A few collinear magnetic orders are tried wherever a moment survives, and the relaxation keeps the starting symmetry unless such an order lowers it. All this is at 0 K, for perfectly ordered crystals, without zero-point energy, spin–orbit coupling, a Hubbard U or long-range dispersion forces.", "caveats": ["The real crystal has Ge and Bi partly mixed. This is an ordered model of it."]}, "structure": {"cell": {"a": 4.383, "c": 25.077}, "sites": [["Bi", "2d", "1/3", "2/3", 0.1494], ["Bi", "2d", "1/3", "2/3", 0.4175], ["Ge", "1a", 0, 0, 0], ["Te", "1b", 0, 0, 0.5], ["Te", "2c", 0, 0, 0.2181], ["Te", "2d", "1/3", "2/3", 0.6511], ["Te", "2d", "1/3", "2/3", 0.9341]], "relaxed_in": "r²SCAN", "starting_structure": "a calculated one from the Materials Project", "before_relaxation": {"space_group": "P-3m1", "cell": {"a": 4.383, "c": 24.914}, "sites": [["Bi", "2d", "1/3", "2/3", 0.1505], ["Bi", "2d", "1/3", "2/3", 0.4173], ["Ge", "1a", 0, 0, 0], ["Te", "1b", 0, 0, 0.5], ["Te", "2c", 0, 0, 0.2199], ["Te", "2d", "1/3", "2/3", 0.652], ["Te", "2d", "1/3", "2/3", 0.9335]]}}, "values": {"volume_Å3_per_atom": 34.77, "density_g_per_cm3": 7.17, "formation_energy_eV_per_atom": -0.223, "cohesive_energy_eV_per_atom": 2.63, "band_gap_eV": 0.99, "least_direct_gap_eV": 0.99, "formation_energy_with_spin_orbit_eV_per_atom": -0.151, "band_gap_with_spin_orbit_eV": 0.06, "magnetic_order": "none"}, "notes_on_the_results": {"notes": ["Relaxed Bi₄GeTe₇: space group P-3m1, 12 atoms in the primitive cell, 34.77 Å³ per atom, 7.17 g/cm³", "Neighbours: Bi1 and Bi2 have 6 Te at 3.06 to 3.29 Å [BiTe₆ octahedron, angles 84 to 92°]. Ge has 6 Te at 3.02 Å [GeTe₆ octahedron]. Te1 has 6 Bi at 3.27 Å. Te2 and Te3 have 3 Bi at 3.06 Å. Te4 has 3 Ge at 3.02 Å and 3 Bi at 3.29 Å.", "The strongest bonds, judged by their lengths, form layers, and the shortest contact between those is Te–Te at 4.14 Å.", "Formation energy: −0.223 eV per atom, from rhombohedral Bi (space group R-3m), Ge (space group Fd-3m) and trigonal Te (space group P3_121).", "Magnetism: no moments survive from a start with parallel spins.", "Band gap (r²SCAN): 0.99 eV, direct, at A.", "Band gap in r²SCAN, with spin–orbit coupling: 0.06 eV, against 0.99 eV without it. With it the gap is direct, or nearly so. The gaps alone don't show whether the coupling has inverted the bands.", "In r²SCAN the coupling raises the formation energy by 0.072 eV per atom, to −0.151."]}, "run_times": {"this_calculation": ["r²SCAN single point, 2 runs (12 atoms): 5 s (25 k-points) and 9 s (27 k-points, spin-polarised) on 4 vCPUs (AMD EPYC).", "r²SCAN relaxation (12 atoms, 27 k-points, 7 steps): 13 s on 4 vCPUs (AMD EPYC).", "r²SCAN relaxation (12 atoms, 144 k-points, 5 steps): 14 s on 16 vCPUs (Intel Xeon).", "r²SCAN single point with band energies, 2 runs (12 atoms, 27 k-points): 10 s (bands at 19 k-points) and 13 s (bands at 33 k-points) on 4 vCPUs (AMD EPYC).", "r²SCAN+SOC single point with band energies, 2 runs (12 atoms, 25 k-points): 13 s (with a search for the band edges over many further k-points) and 15 s (bands at 7 k-points) on 16 vCPUs (Intel Xeon).", "Together these used 15 vCPU-minutes."]}}